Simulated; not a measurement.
{"formula": "Li2AgRuF8", "space_group": "Cmmm", "property": "Mössbauer parameters", "of": {"nucleus": "99Ru"}, "method": {"name": "r²SCAN", "program": "dft", "known_error": "In our tests its isomer shifts missed 11 measured ones by 0.06 mm/s on average, of a range of 1.9."}, "notes": ["The parameters are for atoms at rest. Velocities are for the γ ray of 89.4 keV. The coupling is eQVzz, for the excited level's tabulated quadrupole moment Q of +231 mb (Stone, IAEA, INDC(NDS)-0833, 2021).", "The hyperfine field rests on the calculated magnetic order, leaves out its orbital and dipolar parts, which can be as large, and isn't given as a value. In our tests on two oxides, with parallel spins, it was 0.9 and 2.9 times the measured one.", "The isomer shift is against Ru metal, from the density at the nucleus by a straight line that is fitted to the measured shifts of 11 sites. Four of those are complex ions, which we calculated in salts of our own choice. We haven't compared this nucleus's calculated couplings with measured ones.", "The gradients are those of the magnetic state, whose order, uneven filling of the orbitals or slight distortion can give a site a gradient or an asymmetry that the structure's symmetry forbids.", "The gradient at Ru depends on how its open d shell is filled, which spin–orbit coupling, left out here, can change. In our tests on four salts of Fe with nearly degenerate d orbitals, the splittings were mostly 1.6 to 3 times too large.", "The remaining notes are on the crystal's structure and ground state.", "r²SCAN can choose the wrong magnetic order, or give one to a crystal that really has none."], "caution": "The crystal's structure or ground state is in some doubt; see the notes after the results.", "structure": {"cell": {"a": 6.362, "b": 6.638, "c": 6.885}, "sites": [["Li", "4k", 0, 0, 0.2119], ["Ag", "2b", 0.5, 0, 0], ["Ru", "2c", 0.5, 0, 0.5], ["F", "4i", 0, 0.1888, 0], ["F", "4j", 0, 0.2187, 0.5], ["F", "8o", 0.2973, 0, 0.2918]], "relaxed_in": "r²SCAN", "starting_structure": "a calculated one from the Alexandria database"}, "values": {"sites": {"Ru": {"isomer_shift_mm_per_s": -0.23, "quadrupole_coupling_mm_per_s": 0.86, "Vzz_1e21_V_per_m2": 11.1, "asymmetry": 0.16, "Vzz_axis": "along b (towards a neighbouring F)", "contact_hyperfine_field_T": null}}}, "ground_state": {"method": "r²SCAN", "program": "dft", "energy_above_hull_meV_per_atom": 43, "magnetic_order": "antiferromagnetic"}, "notes_on_the_results": {"notes": ["At Ru the calculation gives a contact hyperfine field of size 45.4 T.", "By Löwdin's projections, Ru's d orbitals hold 5.78 electrons, and dxy + dx²−y² − (dxz + dyz)/2 − dz² is +0.49, with z along the axis of Vzz. These counts move charge from anions to cations, so they compare only between sites with like neighbours, and to about 0.03 electron. A positive imbalance makes Vzz more positive, but uneven p orbitals, which aren't counted, often outweigh it.", "The remaining notes are on the crystal's structure and ground state.", "Without a U, the gap in r²SCAN of a compound with moments on an open d shell can be several times too narrow.", "The ground state leaves out spin–orbit coupling, which is strong on Ru, and can change or remove the moments, and with them the order and any gap."]}, "run_times": {"this_property": ["r²SCAN single point with electric field gradients (24 atoms, 320 k-points, spin-polarised): 63 s on 16 vCPUs (Intel Xeon).", "r²SCAN single point (24 atoms, 320 k-points, spin-polarised): 87 s on 16 vCPUs (Intel Xeon).", "Together these used 40 vCPU-minutes."]}}